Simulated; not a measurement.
{"formula": "Cr2VO5", "space_group": "I4_1/amd", "property": "electric field gradients and quadrupole couplings", "method": {"name": "r²SCAN+U (U = 1 eV on Cr and 1 eV on V)", "program": "dft", "known_error": "In our tests on 74 crystals, none a known magnet or with a U, 83 quadrupole couplings lay typically 10% from the measured ones, but small ones can be far off, and in four salts with nearly degenerate d orbitals Fe's Mössbauer splittings were mostly 1.6 to 3 times too large."}, "notes": ["The gradients are for atoms at rest. Vzz is the tensor's principal value of largest size. A coupling is the size of eQVzz/h, for the isotope's tabulated quadrupole moment Q (Stone, IAEA, INDC(NDS)-0833, 2021). A site's number counts its element's sites in the structure's order.", "The gradients are those of the magnetic state, whose order, uneven filling of the orbitals or slight distortion can give a site a gradient or an asymmetry that the structure's symmetry forbids. Where it makes a site's atoms differ, the largest is given. An NQR line leaves out the hyperfine field of that order, which would split it.", "The remaining notes are on the crystal's structure and ground state.", "In our tests on oxides, the gap in r²SCAN with a U missed measured ones by 0.5 eV on average, and was about as often too wide as too narrow.", "r²SCAN+U can choose the wrong magnetic order, or give one to a crystal that really has none."], "caution": "Some of these results are doubtful; see the notes after them.", "values": {"sites": {"Cr": {"Vzz_1e21_V_per_m2": 2.97, "asymmetry": 0.89, "isotope": "53Cr", "quadrupole_coupling_size_MHz": 10.8, "highest_NQR_line_MHz": 6.06}, "V": {"Vzz_1e21_V_per_m2": 10.5, "asymmetry": 0.0, "Vzz_axis": "along c", "isotope": "51V", "quadrupole_coupling_size_MHz": 13.2, "highest_NQR_line_MHz": 2.83}, "O1": {"Vzz_1e21_V_per_m2": 2.7, "asymmetry": 0.0, "isotope": "17O", "quadrupole_coupling_size_MHz": 1.67, "highest_NQR_line_MHz": 0.501}, "O2": {"Vzz_1e21_V_per_m2": -3.5, "asymmetry": 0.7, "isotope": "17O", "quadrupole_coupling_size_MHz": 2.16, "highest_NQR_line_MHz": 0.602}}}, "structure": {"origin_choice": 2, "cell": {"a": 5.506, "c": 12.516}, "sites": [["Cr", "8c", 0, 0, 1], ["V", "4b", 0, 0.25, 0.375], ["O", "4a", 0, 0.75, 0.125], ["O", "16h", 0, 0.0191, 0.7013]], "relaxed_in": "r²SCAN+U (U = 1 eV on Cr and 1 eV on V)", "starting_structure": "a calculated one from the Alexandria database"}, "ground_state": {"method": "r²SCAN+U", "program": "dft", "energy_above_hull_meV_per_atom": 84, "magnetic_order": "ferromagnetic"}, "notes_on_the_results": {"notes": ["By Löwdin's projections, V's d orbitals hold 3.25 electrons, and dxy + dx²−y² − (dxz + dyz)/2 − dz² is +0.53, with z along the axis of Vzz. These counts move charge from anions to cations, so they compare only between sites with like neighbours, and to about 0.03 electron. A positive imbalance makes Vzz more positive, but uneven p orbitals, which aren't counted, often outweigh it.", "Where the asymmetry is near 1, Vzz's sign and axis say little.", "The remaining notes are on the crystal's structure and ground state.", "The gap depends on the magnetic order: on the k-points of the final runs in r²SCAN+U, an order with opposed spins at +12.9 meV per Cr or V atom has a gap about 0.4 eV wider than the given order's.", "The electrons with a U may settle in several states, and this is the lowest that a search found in this cell."]}, "run_times": {"this_property": ["r²SCAN+U single point with electric field gradients (16 atoms, 200 k-points, spin-polarised): 29 s on 4 vCPUs (AMD EPYC).", "r²SCAN+U single point (16 atoms, 200 k-points, spin-polarised): 46 s on 4 vCPUs (AMD EPYC).", "Together these used 5.0 vCPU-minutes."]}}